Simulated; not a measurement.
{"formula": "Ca2Ge", "space_group": "Pnma", "property": "relaxed structure and ground state", "method": {"name": "PBE0", "program": "dft", "in_general": "The crystal is relaxed with density functional theory in a plane-wave PAW code, using PBE0, a hybrid functional with a quarter of exact exchange, with spin. DFT starts from a learned potential's guess (PET-MAD or PET-OMat) where that lies near the starting structure, and from the starting structure too where the guess goes far. A few collinear magnetic orders are tried wherever a moment survives, and the relaxation keeps the starting symmetry unless such an order lowers it. All this is at 0 K, for perfectly ordered crystals, without zero-point energy, spin–orbit coupling, a Hubbard U or long-range dispersion forces. Here r²SCAN relaxes each crystal first and searches its magnetic orders. PBE0 then relaxes it again on a coarser k-mesh, and its energy is corrected to the usual mesh by the change that r²SCAN shows between the two. In HSE06, where we tested it, that leaves an error of about 2 meV per atom in an insulator, and up to 20 in a metal. Where both functionals give a crystal no moments and a gap of over 0.15 eV, and r²SCAN shows that the coarser mesh displaces its structure, that is corrected in the same way.", "caveats": ["This is the usual orthorhombic Ca₂Ge. A hexagonal structure has also been reported, whose bonds are implausible."]}, "values": {"volume_Å3_per_atom": 28.12, "density_g_per_cm3": 3.01, "formation_energy_eV_per_atom": -0.668, "band_gap_eV": 1.34, "least_direct_gap_eV": 1.34, "magnetic_order": "none"}, "structure": {"cell": {"a": 7.698, "b": 4.841, "c": 9.054}, "sites": [["Ca", "4c", 0.0195, 0.25, 0.1768], ["Ca", "4c", 0.1528, 0.25, 0.5742], ["Ge", "4c", 0.254, 0.25, 0.8951]], "relaxed_in": "PBE0", "starting_structure": "a calculated one from the Materials Project", "before_relaxation": {"space_group": "Pnma", "cell": {"a": 7.649, "b": 4.851, "c": 9.014}, "sites": [["Ca", "4c", 0.0182, 0.25, 0.1783], ["Ca", "4c", 0.1544, 0.25, 0.5762], ["Ge", "4c", 0.2535, 0.25, 0.8978]]}}, "notes_on_the_results": {"notes": ["Relaxed Ca₂Ge: space group Pnma, 12 atoms in the primitive cell, 28.12 Å³ per atom, 3.01 g/cm³", "Neighbours: Ca1 has 5 Ge (1 at 3.12, 2 at 3.27 and 2 at 3.58 Å) and 6 Ca (2 at 3.56, 3 at 3.62 and 1 at 3.74 Å). Ca2 has 4 Ge (2 at 3.00, 1 at 3.01 and 1 at 3.08 Å) and 8 Ca at 3.56 to 3.74 Å. Ge has 9 Ca at 3.00 to 3.58 Å.", "Formation energy: −0.668 eV per atom, from fcc Ca (space group Fm-3m) and Ge (space group Fd-3m).", "Magnetism: no moments.", "r²SCAN had relaxed the crystal to 27.79 Å³ per atom.", "Band gap (PBE0): 1.34 eV, direct, at Γ. On this structure r²SCAN's gap is 0.63 eV, and direct."]}, "run_times": {"this_calculation": ["r²SCAN single point, 4 runs (12 atoms): from 13 s (45 k-points) to 19 s (128 k-points) on 4 vCPUs (Intel Xeon), summing to 67 s.", "r²SCAN relaxation (12 atoms, 60 k-points, 5 steps): 12 s on 16 vCPUs (Intel Xeon).", "PBE0 relaxation (12 atoms, 45 k-points, 4 steps): 83 s on 16 vCPUs (Intel Xeon).", "r²SCAN single point with band energies (12 atoms, 72 k-points, bands at 87 k-points): 8 s on 16 vCPUs (AMD EPYC).", "r²SCAN single point with band energies (12 atoms, 72 k-points, bands at 4 k-points): 14 s on 4 vCPUs (Intel Xeon).", "PBE0 single point (12 atoms, 54 k-points): 47 s on 16 vCPUs (Intel Xeon).", "PBE0 single point with band energies (12 atoms, 54 k-points, bands at 3 k-points): 33 s on 16 vCPUs (AMD EPYC).", "Together these used 54 vCPU-minutes."]}}